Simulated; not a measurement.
{"formula": "NaZnInCl4", "space_group": "P2_1/m", "property": "relaxed structure and formation energy", "method": {"name": "r²SCAN+rVV10", "program": "dft"}, "notes": ["A learned potential took the relaxation's first steps, and DFT finished it. No distortion of lower symmetry was looked for, except any that an order of spins or orbitals brings, so the crystal may be unstable against one.", "The hull is built from a list of measured and predicted phases of these elements, in the same method. Most of those were relaxed by a learned potential and then loosely by DFT, which in a few left the potential's cell as it was.", "A label such as Cl1 counts that element's sites, in the structure's order.", "The formation energy is relative to bcc Na, hcp Zn, fcc In and Cl₂ molecules.", "Our list of phases has no other structure of this formula, so none was compared.", "The gap of a halide in r²SCAN+rVV10 is typically 25 to 35% too narrow, by our tests."], "structure": {"cell": {"a": 6.573, "b": 6.857, "c": 8.42, "beta": 108.07}, "sites": [["Na", "2e", 0.2227, 0.25, 0.0588], ["Zn", "2e", 0.7733, 0.25, 0.1796], ["In", "2e", 0.2468, 0.25, 0.5695], ["Cl", "2e", 0.5497, 0.25, 0.9153], ["Cl", "2e", 0.5835, 0.25, 0.3605], ["Cl", "4f", -0.0029, 0.4948, 0.7794]], "relaxed_in": "r²SCAN+rVV10", "before_relaxation": {"source": "a calculated one from the Alexandria database", "space_group": "P2_1/m", "cell": {"a": 6.886, "b": 7.149, "c": 8.515, "beta": 106.75}, "sites": [["Na", "2e", 0.2172, 0.25, 0.0572], ["Zn", "2e", 0.758, 0.25, 0.1763], ["In", "2e", 0.2546, 0.25, 0.5757], ["Cl", "2e", 0.546, 0.25, 0.9149], ["Cl", "2e", 0.5602, 0.25, 0.3492], ["Cl", "4f", 0.0206, 0.5019, 0.7814]]}}, "values": {"formation_energy_eV_per_atom": -1.493, "energy_above_hull_meV_per_atom": 26, "cohesive_energy_eV_per_atom": 3.02, "band_gap_eV": 3.79, "gap_is_direct": false, "least_direct_gap_eV": 4.08, "density_g_per_cm3": 3.18, "volume_Å3_per_atom": 25.77, "magnetic_order": "none", "dimensions_of_bonding": 3, "is_polar": false, "nearest_neighbours_Å": {"Zn–Cl": 2.25, "Na–Cl": 2.77, "In–Cl": 2.97}, "neighbours": {"Na": "6 Cl at 2.77 to 2.90 Å [NaCl₆ trigonal prism]", "Zn": "4 Cl (2 at 2.25 and 2 at 2.27 Å) [ZnCl₄ tetrahedron, angles 101 to 112°]", "In": "6 Cl (1 at 2.97, 3 at 3.23 and 2 at 3.37 Å) [2 more Cl at 3.60 Å]", "Cl1": "1 Zn at 2.25 Å, 1 Na at 2.77 Å and 1 In at 2.97 Å", "Cl2": "1 Zn at 2.25 Å, 1 Na at 2.89 Å and 1 In at 3.23 Å", "Cl3": "1 Zn at 2.27 Å, 2 Na at 2.87 and 2.90 Å and 2 In at 3.23 and 3.37 Å"}, "shortest_distances_of_other_pairs_Å": {"Na–Zn": 3.41, "Zn–In": 3.76}, "lowest_mixture_of_other_formulas": [{"formula": "Na2ZnCl4", "space_group": "Pnma", "share_of_atoms": 0.5, "formation_energy_eV_per_atom": -1.849, "structure_is_from": "the Materials Project"}, {"formula": "In7Cl9", "space_group": "Pa-3", "share_of_atoms": 0.254, "formation_energy_eV_per_atom": -1.137, "structure_is_from": "the Materials Project"}, {"formula": "ZnCl2", "space_group": "P4_2/nmc", "share_of_atoms": 0.214, "formation_energy_eV_per_atom": -1.424, "structure_is_from": "the Materials Project"}, {"formula": "In", "share_of_atoms": 0.032}], "energy_above_that_mixture_meV_per_atom": 26}, "notes_on_the_results": {"notes": ["Through its 6 Cl, Na shares faces with 2 In, edges with 2 Na and 2 Zn, and corners with 2 Zn and 4 In. Through its 4 Cl, Zn shares edges with 2 Na and 1 In, and corners with 2 Na and 4 In. Through its 6 Cl, In shares faces with 2 Na, edges with 1 Zn and 2 In, and corners with 4 Na and 4 Zn.", "No moments survive from a start with parallel spins.", "The band gap is indirect, from a point near k = (0, 0.38, 0.49) to a point near k = (0.5, 0.39, 0). The least direct gap lies at the zone-boundary point k = (0, 0, 0.5). Here k is in the reciprocal axes of the conventional cell."], "on_the_method": {"known_error": "On compounds with a large volume per atom in our tests, it missed measured formation enthalpies by 0.06 eV per atom and volumes by 1.7% on average. Its competing phases and elements may have used any of our builds. Put on one zero, their energies agreed within 0.13 meV per atom in nine of ten, but about one magnetic run in fifty ended in another state."}}, "run_times": {"relaxation_and_ground_state": ["The learned potential PET-MAD, first guess at the structure, which DFT may not use (14 atoms): 12 s on 4 vCPUs (AMD EPYC).", "r²SCAN+rVV10 single point (14 atoms, 24 k-points, spin-polarised): 23 s on 4 vCPUs (AMD EPYC).", "r²SCAN+rVV10 relaxation, 2 runs (14 atoms): 7 s (120 k-points, 2 steps) and 8 s (24 k-points, 8 steps) on 16 vCPUs (Intel Xeon).", "r²SCAN+rVV10 single point with band energies, 3 runs (14 atoms, 24 k-points): from 8 s (bands at 37 k-points) to 34 s (bands at 86 k-points) on 16 vCPUs (Intel Xeon), summing to 51 s.", "Together these used 20 vCPU-minutes."]}}